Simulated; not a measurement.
{"step": "CCHCCHO* + O* → CCHCCO* + OH*", "face": "Ru(10-15)", "about": "Part of a network of reactions for the thermal atomic layer deposition of Ru on itself. The slab was cut from the crystal at rev-vdW-DF2's lattice (a = 2.711, c = 4.276 Å), and is 7.2 Å thick, with its lowest 50% of atoms held. It has narrow (0001) terraces, between steps of both close-packed sorts. In rev-vdW-DF2's tests of this slab with Cl, CO and an adatom, a finer k-mesh than the energies' moved an energy of adsorption by up to 0.01 eV (0.6%), a wider cell (where the site was the same) by 0.01 eV (0.6%), and more held layers by 0.13 eV (7.0%), where the percentages are of those energies' mean size.", "method": "Plane-wave PAW DFT in our DFT code. rev-vdW-DF2 made the structures and vibrations, from starts that learned potentials proposed, and r²SCAN+rVV10, optB88-vdW and RPBE are single points on those structures. optB88-vdW is close kin to rev-vdW-DF2, so their agreement shows little, and RPBE has no dispersion, so it binds large fragments too weakly. A star marks what is adsorbed. Each fragment is alone in its cell on a clean face, where a film that grows is crowded and rough. Energies are electronic, with no zero-point energy unless they say so. The slab is Ru80, with its lowest 40 atoms held, in a cell of 1.35 nm² by 22.5 Å, with a dipole correction. Its k-mesh is 2×2 shifted for structures and 3×3 for energies, which are extrapolated from a Gaussian smearing of 0.2 eV. Each energy had a search for lower electronic states. rev-vdW-DF2's also tested for a magnet, and the other methods have spin only where it found one. Wavenumbers are with the slab held still, so by the reduced mass the stretch of a bond to one of its atoms is too low, by up to about half where that atom is much the lighter. Reactants and products are each at their lowest found, and apart, from runs that aren't among those timed here. Atoms count as bonded within 1.22 times the sum of their covalent radii plus 0.1 Å, and hollows of different stacking aren't told apart.", "search": "The learned potential PET-MAD began 18 scans and 40 guesses with the bonds half made, and refined the lowest, which it also tried at 24 other places. Another learned potential climbed from 32 copies of the lowest tops. DFT tried 4 of the lowest paths, and a lower one may exist. Moves between sites and conformers are taken to be faster than the step. One calculator jumped between all these structures, which is the likely cause of any warning on its trajectory's energy.", "known_errors": ["Against 15 barriers of small molecules on Ru, Rh, Ir and NiAl, derived from measurements (three are those of functionals that match molecular beams, one of them RPBE), the mean absolute error was 0.41 eV (46% of the mean size) in rev-vdW-DF2, 0.50 (55%) in r²SCAN+rVV10, 0.35 (39%) in optB88-vdW and 0.16 (18%) in RPBE. On average rev-vdW-DF2 put the 7 from the gas 0.56 eV (77%) too low, the 5 splittings on the surface 0.29 eV (31%) too low and the 3 recombinations 0.28 eV (22%) too high. In rev-vdW-DF2, 29 differences between them of over 0.2 eV (0.87 on average) were 58% off, and 86% had the right sign. So rev-vdW-DF2 missed our pass mark (0.2 eV and 25%, with differences under 50% off and 85% right in sign). RPBE met it. Trends between faces are barely tested. No measured case had a halogen, a precursor or a large ligand, or was on Mo or a silicide.", "A random 162 steps were searched again on PET-MAD alone, about three times as hard and from another seed. In rev-vdW-DF2 its top was over 0.1 eV lower (about 14% of a typical barrier) in 24, and that much higher in 11. Only 10 of the lower ones were converged saddles that lead to the products, and those were at most 0.5 eV lower.", "As a test of the program alone, VASP made r²SCAN+rVV10 single points on the same structures for 1099 steps of smaller fragments without spin. Its barriers differed from our DFT code's by a mean 0.004 eV (0.6% of their mean size), and by at most 0.03."], "outcome": "The top is a saddle that was converged on DFT's forces, with a negative curvature along its mode. DFT relaxations from its two sides gave the structures before and after it. Those could stop at 0.05 eV/Å, so either may be a shelf and no true minimum.", "top_above_the_reactants_eV": {"rev-vdW-DF2": 2.22, "r²SCAN+rVV10": 2.42, "optB88-vdW": 2.27, "RPBE": 2.09, "range": "0.33 eV, 15% of their mean size (0.20 eV without RPBE)"}, "reaction_energy_eV": {"rev-vdW-DF2": 0.51, "r²SCAN+rVV10": 0.51, "optB88-vdW": 0.54, "RPBE": 0.43, "range": "0.11 eV, 22% of their mean size (0.03 eV without RPBE)", "signs": "agree"}, "rates": {"about": "By transition-state theory, at kT/h over the highest in free energy of the top and the two sides, with no tunnelling, diffusion or count of equivalent paths. Where two fragments meet, a constant is per site, and is to be multiplied by both coverages. The adsorbate's atoms vibrate harmonically on a rigid slab, with imaginary modes and those under 50 cm⁻¹ raised to that, which understates the entropy of what is loosely bound.", "°C": [200, 300, 400], "forward": {"rev-vdW-DF2_zero_point_change_to_the_top_eV": -0.17, "rev-vdW-DF2_prefactor_over_the_top_at_300_°C_per_s": "2.1e+13", "log10_rate_constant_per_s": {"rev-vdW-DF2": [-8.6, -4.7, -2.0], "r²SCAN+rVV10": [-10.7, -6.5, -3.4], "optB88-vdW": [-9.1, -5.1, -2.3], "RPBE": [-7.2, -3.6, -1.0], "range": [3.5, 2.9, 2.4], "range_without_RPBE": [2.1, 1.8, 1.4]}}, "backward": {"rev-vdW-DF2_zero_point_change_to_the_top_eV": -0.13, "rev-vdW-DF2_prefactor_over_the_top_at_300_°C_per_s": "6.7e+12", "log10_rate_constant_per_s": {"rev-vdW-DF2": [-4.0, -1.1, 1.0], "r²SCAN+rVV10": [-6.1, -2.8, -0.4], "optB88-vdW": [-4.2, -1.2, 0.9], "RPBE": [-3.5, -0.6, 1.4], "range": [2.6, 2.2, 1.8], "range_without_RPBE": [2.1, 1.7, 1.4]}}}, "in_rev-vdW-DF2": {"apart": {"CCHCCHO*": "C to 3 Ru; C to 1 Ru (×2); C to 2 Ru; O to 2 Ru", "O*": "O to 2 Ru", "CCHCCO*": "C to 3 Ru; C to 1 Ru; C to 2 Ru (×2); O to 1 Ru", "OH*": "O to 2 Ru"}, "along_the_path": {"before": {"eV_against_the_top_on_the_structures_mesh": -0.93, "parting_C5–H6_Å": 1.11, "forming_H6–O8_Å": 2.21, "bonded": "C to 4 Ru; C to 1 Ru; C to 2 Ru; O to 2 Ru"}, "top": {"eV_against_the_top_on_the_structures_mesh": 0.0, "parting_C5–H6_Å": 1.42, "forming_H6–O8_Å": 1.29, "bonded": "C to 4 Ru; C to 1 Ru (×2); C to 2 Ru; H to 1 Ru; O to 2 Ru"}, "after": {"eV_against_the_top_on_the_structures_mesh": -1.24, "parting_C5–H6_Å": 2.27, "forming_H6–O8_Å": 0.99, "bonded": "C to 4 Ru; C to 1 Ru (×2); C to 2 Ru; O to 2 Ru"}}, "at_the_top": {"bonds_to_the_slab_Å": {"C1–Ru(s)": [2.13, 2.14, 2.21, 2.21], "C2–Ru(s)": [2.31], "C4–Ru(s)": [2.12, 2.15], "C5–Ru(s)": [2.39], "H6–Ru(s)": [1.89], "O8–Ru(s)": [1.89, 2.1]}, "own_bonds_Å": {"C1–C2": 1.46, "C2–H3": 1.1, "C2–C4": 1.45, "C4–C5": 1.47, "C5–O7": 1.22}, "bader_charge_e": -1.69, "bader_charges_e": {"C1": -0.55, "C2": -0.08, "H3": 0.07, "C4": -0.29, "C5": 0.72, "H6": 0.33, "O7": -1.03, "O8": -0.87}, "work_function_eV": {"clean": 4.87, "with_it": 5.33}, "d_band_centre_of_the_bonded_atoms_when_clean_eV": -1.44, "largest_move_of_a_slab_atom_Å": 0.16, "wavenumbers_cm-1": "1431i 70 152 219 232 253 298 354 374 393 416 493 538 591 688 830 927 964 1076 1137 1276 1411 1641 2975", "structure_Å": "C1 0.00 0.00 0.10; C2 -1.16 -0.01 0.98; H3 -1.19 -0.73 1.81; C4 -2.26 0.92 0.89; C5 -3.37 0.65 1.81; H6 -4.50 1.50 1.69; O7 -3.38 0.14 2.91; O8 -5.53 2.21 1.40; Ru(s) -0.61 1.22 -1.55; Ru(s) -0.33 -1.50 -1.49; Ru(s) 1.57 1.42 -0.14; Ru(s) 1.83 -1.21 -0.13; Ru(s) -2.72 -0.44 -0.67; Ru(s) -2.89 2.24 -0.69; Ru(s) -5.02 0.66 0.08; Ru(s) -5.29 3.52 0.06"}}, "run_times": ["a search for a fragment's poses with the learned potential PET-MAD (87 atoms): 1,064 s on 16 vCPUs (AMD EPYC).", "a search for a step's saddles with the learned potential PET-MAD (88 atoms): 2,308 s on 16 vCPUs (AMD EPYC).", "rev-vdW-DF2 search for a saddle and its ends in our DFT code, with the learned potential PET-MAD choosing the steps, 2 runs (88 atoms): 993 to 1,460 s each on 16 vCPUs (AMD EPYC, Intel Xeon).", "rev-vdW-DF2 relaxation of a slab in our DFT code (80 atoms): 45 s on 16 vCPUs (AMD EPYC).", "rev-vdW-DF2 single point on a slab in our DFT code, with a search for lower electronic states, 3 runs (80 to 88 atoms): 29 to 485 s each on 16 vCPUs (AMD EPYC).", "r²SCAN+rVV10 single point on a slab in our DFT code, with a search for lower electronic states, 2 runs (80 to 88 atoms): 156 to 196 s each on 16 vCPUs (AMD EPYC).", "optB88-vdW single point on a slab in our DFT code, with a search for lower electronic states, 2 runs (80 to 88 atoms): 54 to 81 s each on 16 vCPUs (AMD EPYC, Intel Xeon).", "RPBE single point on a slab in our DFT code, with a search for lower electronic states, 2 runs (80 to 88 atoms): 37 to 48 s each on 16 vCPUs (AMD EPYC).", "searches for saddles and their ends with a learned potential, and not DFT (88 atoms): 31 s on one shared H100.", "rev-vdW-DF2 force constants of an adsorbate by finite differences in our DFT code, 2 runs (88 atoms): 676 to 703 s each on 16 vCPUs (AMD EPYC, Intel Xeon)."]}